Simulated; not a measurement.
{"formula": "Zn2TaN3", "space_group": "Cmc2_1", "property": "point defect", "of": {"defect": "Zn on N's site", "site": ["N", "4a", 0, 0.3462, 0.8588]}, "method": {"name": "DD-RSH-CAM supercell at one k-point, with the atoms held where r²SCAN left them after a search in PBEsol, and corrected for its size", "program": "VASP 6.6.1, with our DFT code for the band gap and the permittivities, and pydefect 0.10.1 for the correction", "known_error": "This sort of defect wasn't checked systematically, but donors' levels deeper than 0.1 eV were 0.4 eV from measured ones on average, and anion vacancies' 0.2 eV."}, "notes": ["The remaining notes are on the crystal's structure and ground state.", "The gap in r²SCAN is typically 20 to 30% too narrow, by our tests."], "caution": "Some of these results are doubtful; see the notes after them.", "values": {"host_band_gap_eV": 4.05, "stable_charges": [3, 2, 1, 0, -1, -2], "further_charges_may_be_stable": true, "transition_levels": [{"charges": "+3/+2", "above_valence_band_eV": 1.81, "below_conduction_band_eV": 2.23}, {"charges": "+2/+1", "above_valence_band_eV": 2.21, "below_conduction_band_eV": 1.83}, {"charges": "+1/0", "above_valence_band_eV": 2.94, "below_conduction_band_eV": 1.11}, {"charges": "0/-1", "above_valence_band_eV": 2.97, "below_conduction_band_eV": 1.07}, {"charges": "-1/-2", "above_valence_band_eV": 3.85, "below_conduction_band_eV": 0.2}]}, "structure": {"cell": {"a": 9.798, "b": 5.733, "c": 5.376}, "sites": [["Zn", "8b", 0.1721, 0.1616, 0], ["Ta", "4a", 0, 0.3298, 0.4902], ["N", "4a", 0, 0.3462, 0.8588], ["N", "8b", 0.1596, 0.1699, 0.3776]], "relaxed_in": "r²SCAN", "starting_structure": "a calculated one from the Materials Project"}, "ground_state": {"method": "r²SCAN", "program": "our DFT code", "energy_above_hull_meV_per_atom": 0, "magnetic_order": "none"}, "notes_on_the_results": {"notes": ["Charges from +3 to −3 were calculated, in a supercell of 72 atoms whose images lie 9.8 Å apart. There, at one mean-value k-point, away from Γ, VASP relaxed 19 defect structures with PBEsol, and then, with r²SCAN, the best at each charge that the defect held. A relaxation stops, often at its first step in the second functional, once it is predicted to gain under 4 meV more in the first or 8 meV in the second, and that gain is counted. One that runs out of steps may have up to 50 meV left. The size correction (after Kumagai and Oba) uses a static permittivity of 11.3 to 12.6 by axis. Of two sites it is on the one that is lowest at a charge of −3, by 0.27 eV in PBEsol. Its other charges were started only there, and on another site its levels may differ.", "VASP then ran DD-RSH-CAM on seven of the defect's structures and on the perfect cell, with the atoms held. Those are the states that were stable in r²SCAN or might become so, and the hybrid hasn't tested any other charge. The valence-band top is the perfect cell's highest level, moved by r²SCAN's step from its k-point to the true top, and the gap of 4.0 eV is DD-RSH-CAM's by our DFT code. These values leave out spin–orbit coupling, which narrows the ground state's gap by 0.04 eV. DD-RSH-CAM's share of exact exchange falls from 100% at short range to 16% at long range, which is the inverse of the crystal's electronic permittivity, and is half way between at 0.3 Å. Where a band edge is made of d levels whose shell isn't full, DD-RSH-CAM's gap can be far too wide: by 1 to 3 eV in the monoxides from MnO to NiO (Liu et al., 2020, J. Phys.: Condens. Matter 32, 015502). In our tests it is 0.7 eV too wide in TiO₂, whose shell is empty, and in LiCoO₂, whose cobalt has no moment, it is 6.5 eV where HSE06 gives 4.2.", "As the Fermi level rises through the gap, the defect's charge seems to go from +3 to +2, then +1, then 0, then −1, then −2. (+3/+2) lies 1.81 eV above the valence-band top and 2.23 eV below the conduction-band bottom. (+2/+1) lies 2.21 eV above the valence-band top and 1.83 eV below the conduction-band bottom. (+1/0) lies 2.94 eV above the valence-band top and 1.11 eV below the conduction-band bottom. (0/−1) lies 2.97 eV above the valence-band top and 1.07 eV below the conduction-band bottom. (−1/−2) lies 3.85 eV above the valence-band top and 0.20 eV below the conduction-band bottom.", "Counting from the valence-band top, the study from r²SCAN's energies, in HSE06's gap of 3.5 eV, has (+3/+2) at 1.55 eV; (+2/+1) at 1.78 eV; (+1/0) at 2.36 eV; (0/−1) at 2.56 eV; (−1/−2) at 3.28 eV. That puts (+3/+2) 1.95 eV, (+2/+1) 1.71 eV, (+1/0) 1.13 eV, (0/−1) 0.93 eV and (−1/−2) 0.22 eV below HSE06's conduction-band bottom.", "At a charge of −2, with one unpaired electron and 32% of the atoms' spin on two Zn, it has 2 Zn at 2.32 Å and 3 Ta at 2.37 to 2.88 Å, where N had 2 Ta at 1.99 Å and 2 Zn at 2.13 Å. At a charge of −1, it has 2 Zn at 2.39 Å and 3 Ta at 2.44 to 3.00 Å, where N had 2 Ta at 1.99 Å and 2 Zn at 2.13 Å. At a charge of 0, with one unpaired electron and 51% of the atoms' spin on one Zn and two Ta, it has 2 Zn at 2.46 Å and 3 Ta at 2.47 to 3.13 Å, where N had 2 Ta at 1.99 Å and 2 Zn at 2.13 Å, and one Ta atom has moved 0.7 Å away from the defect's site. At a charge of +1, it has 2 Zn at 2.36 Å, 2 N at 2.40 to 2.44 Å and 3 Ta at 2.62 to 2.97 Å, where N had 2 Ta at 1.99 Å and 2 Zn at 2.13 Å, and lies 1.0 Å off the site. At a charge of +2, with one unpaired electron and 62% of the atoms' spin on two Ta, it has 2 N at 2.10 Å and 1 Zn at 2.39 Å, where N had 2 Ta at 1.99 Å and 2 Zn at 2.13 Å (of which 1 Zn is now 3.60 Å away and 2 Ta are now 2.64 to 2.69 Å away), and lies 1.4 Å off the site, and one Ta atom has moved 1.0 Å away from the defect's site.", "At a charge of −3, DD-RSH-CAM leaves a force of 1.1 eV/Å, net of any in the perfect cell, on an atom of a localised state that misses being stable by 0.11 eV, so that state might gain up to some tenths of an eV by relaxing.", "That near the conduction-band bottom, and at so high a charge, (−1/−2) may not lie in the gap at all, given the error of the correction for the cell's size.", "No charge more positive than +3 was calculated, though it may reach one, so a level may be missing. Only the nearest neighbours are listed, so longer bonds may be left out.", "The study in r²SCAN has these doubts, which the hybrid hasn't tested. A separate search, for the crystal's doping limits, found this defect lower, with a formation energy at the valence-band top of −1.24 eV at a charge of +3, 0.64 eV at +2, 2.70 eV at +1 and 8.00 eV at −1, though perhaps on another site. So a stable charge or a level may be missing or wrong here.", "The charge 0 is stable by only 0.02 eV, which is within this method's error, so it may not be stable at all."]}, "run_times": {"this_property": ["Our DFT code, r²SCAN DFPT permittivity and Born charges with their ground state (12 atoms, 90 k-points, further k-points of its own for the field's response): 26 s on 4 vCPUs (Intel Xeon 6975P-C).", "Our DFT code, RPA@r²SCAN dielectric matrix at one q-point with its ground state (12 atoms, 4 k-points, 630 empty bands, 150 eV screening cutoff): 5 s on 16 vCPUs (AMD EPYC).", "Our DFT code, DD-RSH-CAM single point (12 atoms, 64 k-points): 23 s on 16 vCPUs (AMD EPYC).", "Our DFT code, DD-RSH-CAM's screened stand-in single point with band energies (12 atoms, 64 k-points, bands at 2 k-points): 57 s on 16 vCPUs (AMD EPYC).", "Our DFT code, r²SCAN single point (12 atoms, 72 k-points): 10 s on 4 vCPUs (AMD EPYC).", "Our DFT code, HSE06 single point with band energies (12 atoms, 64 k-points, bands at 2 k-points): 38 s on 16 vCPUs (AMD EPYC).", "Our DFT code, r²SCAN single point with band energies (12 atoms, 126 k-points, bands at 4 k-points): 13 s on 4 vCPUs (AMD EPYC).", "Our DFT code, r²SCAN DFPT Γ-point phonons, permittivity and Born charges with their ground state (12 atoms, 90 k-points, further k-points of its own for the field's response): 39 s on 16 vCPUs (Intel Xeon).", "pydefect, finite-size charge corrections, 28 runs: 2 to 3 s each on 4 vCPUs (AMD EPYC), summing to 62 s.", "Its runs, timed or not, include those on the perfect crystal, and the semilocal search for the defect's structures."]}}